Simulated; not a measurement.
{"formula": "LiBrO3", "space_group": "P2_1", "property": "Bader charges", "method": {"name": "r²SCAN+rVV10, with Bader's analysis of the density", "program": "our DFT code", "known_error": "In our tests on over 100 crystals, our DFT code's and VASP's mean charges of an element differed by 0.01 e in the median, and by about 0.3 e at most, in perchlorates, where our DFT code's match a calculation with all the electrons."}, "notes": ["Sites are numbered by element in the order of the structure's list, and are given only where an element's atoms differ by 0.05 e or more.", "A Bader charge is not an oxidation state: in a salt it's usually smaller, and in an alloy it also counts how the atoms share the space.", "Our own script averages the atoms' charges, and gives any maximum of the density on a bond between two like atoms of a non-metal or metalloid to those atoms.", "The remaining notes are on the crystal's structure and ground state.", "The gap in r²SCAN+rVV10 is typically 20 to 30% too narrow, by our tests."], "caution": "The crystal's structure or ground state is in some doubt; see the notes after the results.", "values": {"mean_charges_e": {"Li": 0.91, "Br": 2.17, "O": -1.03}, "charges_of_unlike_sites_e": {"O1": -1.06, "O2": -1.0, "O3": -1.01}, "mean_basin_volumes_Å3": {"Li": 3.1, "Br": 16.0, "O": 18.0}}, "structure": {"cell": {"a": 5.45, "b": 4.971, "c": 5.491, "beta": 96.87}, "sites": [["Li", "2a", 0.1876, 0, 0.5018], ["Br", "2a", 0.2526, 0.5041, 0.153], ["O", "2a", 0.1043, 0.6483, 0.3698], ["O", "2a", 0.1955, 0.1819, 0.1929], ["O", "2a", 0.4536, 0.0556, 0.7534]], "relaxed_in": "r²SCAN+rVV10", "starting_structure": "a calculated one from the Alexandria database"}, "ground_state": {"method": "r²SCAN+rVV10", "program": "our DFT code", "energy_above_hull_meV_per_atom": 92, "magnetic_order": "none"}, "notes_on_the_results": {"notes": ["The remaining notes are on the crystal's structure and ground state.", "Another structure of this formula, one built by analogy with a form of LiIO₃, in space group P6_3, lies 33 meV per atom below the crystal."]}, "run_times": {"this_property": ["Our DFT code, r²SCAN+rVV10 single point with Bader charges (10 atoms, 250 k-points): 36 s on 4 vCPUs (Intel Xeon)."]}}